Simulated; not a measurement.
{"formula": "Fe2CoPdPt4", "space_group": "P4mm", "property": "magnetocrystalline anisotropy and orbital moments", "method": {"name": "r²SCAN with spin–orbit coupling, in the projected form, by second variation, summed by tetrahedra", "program": "dft", "known_error": "On 20 ferromagnetic metals in our tests, given their measured structures and orders, it had the measured easy direction for 16 and the anisotropy constant within a factor of two for 10, but another order can reverse its sign. r²SCAN has no unique form for spins that can tilt. On 60 random magnets with small cells, in the DFT code but with smearing, older PAW data and coarser k-meshes, the spin–orbit part in its multicollinear form, which we trust less, differed from the projected form's by a median of 21%, and had the other sign for 6. In the projected form, second variation came within 10% of self-consistent runs for 56 of the 58 of those that had both."}, "notes": ["The anisotropy field is 2K/M, the magnetic hardness is √(K/μ₀M²), and the bound on the energy product is for a coercivity as large as that field.", "With so heavy an element, second variation can be a third off a self-consistent result.", "The anisotropy is for 0 K, and includes the dipolar energy. We haven't tested the orbital moments against measurements.", "An element's sites are numbered as they come in the structure.", "The remaining notes are on the crystal's structure and ground state.", "r²SCAN puts the magnetic metals Cr, Fe and Co too low in energy beside many of their compounds, so one that has been made can seem unstable, most of all where that element is among its competing phases.", "r²SCAN can give a metal moments that are too large, or that the real one lacks, and can choose the wrong order."], "caution": "The crystal's structure or ground state is in some doubt; see the notes after the results.", "values": {"anisotropy_constant_MJ_per_m3": 6.02, "anisotropy_energy_meV_per_magnetic_atom": 1.4, "easy_axis": "c", "direction_is_clear_of_the_k_point_error": true, "anisotropy_field_T": 14, "magnetic_hardness_parameter": 2.6, "bound_on_the_energy_product_kJ_per_m3": 222, "spin_magnetisation_T": 1.06, "orbital_moments_μB": {"spins along c": {"Fe1": 0.066, "Fe2": 0.072, "Co": 0.094, "Pd": 0.025, "Pt1": 0.073, "Pt2": 0.083, "Pt3": 0.081, "Pt4": 0.056}, "spins along a": {"Fe1": 0.064, "Fe2": 0.071, "Co": 0.073, "Pd": -0.004, "Pt1": 0.082, "Pt2": 0.091, "Pt3": 0.101, "Pt4": 0.088}}}, "structure": {"cell": {"a": 2.724, "c": 15.159}, "sites": [["Fe", "1a", 0, 0, 0], ["Fe", "1a", 0, 0, 0.2468], ["Co", "1a", 0, 0, 0.4913], ["Pd", "1a", 0, 0, 0.7438], ["Pt", "1b", 0.5, 0.5, 0.1238], ["Pt", "1b", 0.5, 0.5, 0.3699], ["Pt", "1b", 0.5, 0.5, 0.6078], ["Pt", "1b", 0.5, 0.5, 0.8806]], "relaxed_in": "r²SCAN", "starting_structure": "a calculated one, made by putting other elements into a structure from the Materials Project or the Crystallography Open Database and relaxing it with the learned potential PET-OMat"}, "ground_state": {"method": "r²SCAN", "program": "dft", "energy_above_hull_meV_per_atom": 37, "magnetic_order": "ferromagnetic", "kind_of_order_is_decided_in_this_method": false}, "notes_on_the_results": {"notes": ["Spin–orbit coupling is added to the collinear state by second variation. In r²SCAN the spin moments within atomic spheres are Fe1 3.31, Fe2 3.30, Co 2.23, Pd 0.22, Pt1 0.40, Pt2 0.41, Pt3 0.36, Pt4 0.36 μB. The magnetic atoms are taken to be those of Fe1, Fe2 and Co.", "The easy axis is c. Spins at right angles to it, along a, cost 1.41 meV per magnetic atom more, so K = 6.02 MJ/m³, to within about 0.18 from the k-points and how they are summed.", "In meV per magnetic atom, the energy along a less that along c is made of +1.52 from spin–orbit coupling in second variation with smearing, −0.04 from removing the smearing and −0.06 from the dipolar fields between the atoms (without a sample's shape). Half the change in each element's spin–orbit energy is Fe −0.31, Co −0.07, Pd −0.15, Pt +2.04. That splits what two elements cause together equally between them, and would add up to the first part if second order were exact.", "Orbital moments are means over a site's atoms, projected on orthogonalised (Löwdin) atomic orbitals, in second variation, and positive where parallel to the atom's spin.", "The dipolar part is summed over the spin density of the run without spin–orbit coupling. It leaves out each atom's field on itself, taking an atom to be all the points that lie nearest to it.", "In its projected form, r²SCAN sees the spin density only along the direction that is being tested, so a tilt of the spins away from that direction has no exchange field.", "The finest k-mesh has 10,800 points. The directions' energies are summed on it by tetrahedra, which have no smearing but converge more slowly with the k-mesh. The density, the spin and orbital moments and the elements' shares have a Gaussian smearing of 0.1 eV. The PAW data and the cutoff, of 627 eV, are the defaults of the DFT code.", "The remaining notes are on the crystal's structure and ground state.", "The magnetic order is undecided, since the lowest states are too close to rank with confidence."]}, "run_times": {"this_property": ["r²SCAN single point (8 atoms, 400 k-points, spin-polarised): 1.7 min on 4 vCPUs (Intel Xeon).", "NumPy and SciPy, dipolar sum over the spin density: 7 s on 4 vCPUs (Intel Xeon).", "r²SCAN single point with force-theorem magnetic anisotropy, continued from the converged state, 2 runs (8 atoms, 400 k-points, spin-polarised): 11 min (3,200-point k-mesh for the non-self-consistent bands) and 26 min (10,800-point k-mesh for the non-self-consistent bands) on 4 vCPUs (Intel Xeon).", "Together these used 2.6 vCPU-hours."]}}